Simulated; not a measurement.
{"property": "capture of carriers at a defect's level", "host": "4H-SiC", "formula": "SiC", "space_group": "P6_3mc", "defect": "O on a site of C next to P on a site of Si", "symbol": "O_C–P_Si", "level": "(+2/+1)", "lies_on": "the hexagonal site of C and the quasi-cubic site of Si", "series": ["Capture at the levels of O_C–P_Si in 4H-SiC", "Capture at the (+2/+1) level of O_C in 4H-SiC, alone and with a neighbouring defect", "Capture at the (+2/+1) level of P_Si in 4H-SiC, alone and with a neighbouring defect"], "method": "Every value is calculated by DFT, and not measured, in our plane-wave PAW DFT code. Each is under its method's name: the screened hybrid HSE06; DD-r²SCAN, which is r²SCAN with a share of 1/ε∞ = 0.151 of unscreened exact exchange; the middle-range hybrid HISS; or plain r²SCAN, whose gap is too narrow. The cell has 160 sites, on r²SCAN's lattice, with a shifted 2×2×2 k-mesh and smooth cutoffs centred on 510 eV (HSE06 and HISS) and 540 eV (DD-r²SCAN and r²SCAN). Each charge's start came from a search of many sites, shapes and spins in r²SCAN and HSE06, on an earlier build. HSE06 relaxed those starts. To find two states that a downhill path joins, one charge's structure is then given the other charge and relaxed. Each method relaxed both states at those spins, and followed each along the line through the minima, with closed shells kept unpolarised. Lower electronic states were searched for at both minima's structures, and not at the other points. The points take a looser SCF tolerance than the default, which moved a test's energy by under 0.2 meV. Where the carrier leaves its orbital on the defect, the difference of the two curves is extended as a straight line. Levels have Kumagai and Oba's correction (Phys. Rev. B 89, 195205), and count from that method's own band edges. The ions beyond the cell are added, as a second vibration that a point charge displaces, to the relaxation energies, Huang–Rhys factors, light, barriers and cross-sections. Cross-sections follow Alkauskas, Yan and Van de Walle (Phys. Rev. B 90, 075202), on each method's anharmonic curves. All take HSE06's electron–phonon coupling with the bands within 26 meV of the edge, uncorrected for the cell's charge, and a point charge's Sommerfeld factor at HSE06's harmonic mean mass. That analysis is by our own code. There is no spin–orbit coupling, dispersion term, vibrational entropy or narrowing of the gap by vibrations.", "lab_check": {"result": "This kind missed most of the marks that were set before it was compared with measurements. Only its levels passed. The figures are HSE06's, mostly for Si, Ge and GaN, and no gate oxide or silicon nitride was checked.", "levels": "Passed in HSE06 and DD-r²SCAN, and missed in the other two. 55 of 57 were found, and missed by 0.13 eV on average (10% of the gap), and by up to 0.67. DD-r²SCAN's missed by 0.13, HISS's by 0.18 and r²SCAN's by 0.28. Differences within a host missed by 0.14 eV, which is 90% of their mean size, though those over 0.2 eV had the right sign in 93% of pairs. The only three in oxides (Ga₂O₃ and ZnO) were all about 0.4 eV too shallow (34 to 71% of their depth). HSE06's gaps of GaN and AlN are 8% too narrow, and the other hybrids' 5 to 16% too wide. Oxides' gaps may be further off.", "relaxation_energies": "Missed. 20 were too large by 0.17 eV on average (53% of the measured mean), as an offset and not a factor, and the other hybrids' were larger still. In GaN about 0.07 eV of that comes from how the measured ones are defined. Changes within a host were good to 28%, and those over 0.1 eV had the right sign in 96% of pairs. Ten phonon energies were 37% too low, largely as they leave out the ions beyond the cell.", "light": "Missed. All 16 energies were too low, by 0.45 eV on average (17%; DD-r²SCAN's missed by 12% and HISS's by 11%) and by up to 1.3 in ZnO, though changes over 0.2 eV within a host all had the right sign. Ten widths in GaN were within 11% on average, but their order was unreliable.", "cross_sections": "Missed badly. 30 of 44 got a value. The 16 that release under three times their relaxation energy were off by a median factor of 10, and by up to 10⁵. The other 14 were off by a median factor of about 6,000, and by up to 10¹⁰ or more, nearly all too low, as were all 7 at attractive centres.", "barriers": "Missed. The cross-sections' own had a value for only 11, which missed by 0.02 eV on average, or as much as their size. Of the 16 classical barriers on the curves, 8 were under 0.1 eV, and the rest were 0.12 to 2.3 eV. So a high barrier or a small cross-section here doesn't show that the real capture is slow."}, "known_error": "A random sample, of 69 levels of 25 defects, was repeated in HSE06 in a cell about twice as large, at one k-point. In gaps over 2 eV the levels moved by 0.3% of the gap on average, the relaxation energies by 1.5% of their mean and the barriers by 5% of theirs. In narrower gaps those were 1.3%, 7% and 27%, the last mostly in a few cases. Cross-sections typically moved under twofold, but at worst by over 10⁵ (in Ge). By the later, fuller set of those repeats, about one in nine distances between the minima, and one in seven Huang–Rhys factors, moved by 10% or more. Searching 26 crossings in all coordinates changed their barriers by about 20% of their mean, and lowered 5 by over 0.1 eV. In a small cell, VASP's HSE06 repeated 172 sums of the two relaxation energies to 0.3% of their mean in the wider gaps, and to 0.5% in the narrower. In one more it ended in another electronic state, and was 55% higher. A barrier that rests on an extended curve is rough. Searching 61 defects again, with three times the random moves, found a lower state at 7 of their 183 stable charges (4%).", "definitions": "Q is the mass-weighted distance along the straight line from the higher charge's minimum (x = 0) to the lower's (x = 1). A charge's relaxation energy is its energy at the other's structure above its own minimum. Its phonon energy is from the cell's curvature along Q about that minimum, and its Huang–Rhys factor counts the phonons in its relaxation. A barrier on the curves is the least classical energy at which the two states meet, with the carrier at its band's edge. Tunnelling or a crossing off the line can make a real activation energy far lower, and a repulsive centre's field adds to it. Marcus's is (released − λ)²/4λ, for the mean relaxation energy λ, where the two are within twofold. A capture is inverted if it releases more than the final charge's relaxation energy. Light's energies are vertical ones, between the level and that band's edge. They're given where they lie in the gap and both charges keep the carrier on the defect, and don't show that it glows. A width is at half height, for a Gaussian. It takes one vibration along the line for all those in the cell, and so is narrower than they would give wherever soft and stiff ones both take part. A cross-section is for direct capture by many phonons alone, into one final structure, and is the coefficient over √(3kT/m), with the density-of-states mass. It leaves out capture through excited or hydrogen-like states, other vibrations, Auger capture and light, so a real one can be far larger. The carrier is taken to be in its band, though many oxides trap holes by themselves. A host's atom between the sites, with an empty site beside it, has sometimes just swung aside by about 1 Å, with its bonds whole. A small v is a vacancy.", "band_gap_eV": {"HSE06": 3.14, "DD-r²SCAN": 3.5, "HISS": 3.68, "r²SCAN": 2.61}, "level_above_valence_band_eV": {"HSE06": 0.94, "DD-r²SCAN": 1.13, "HISS": 1.25, "r²SCAN": 0.63}, "distance_between_the_minima_u½Å": {"HSE06": 1.44, "DD-r²SCAN": 1.41, "HISS": 1.4, "r²SCAN": 1.41}, "longest_move_of_an_atom_Å": {"HSE06": 0.23, "DD-r²SCAN": 0.22, "HISS": 0.22, "r²SCAN": 0.22}, "part_of_each_relaxation_energy_from_ions_beyond_the_cell_eV": 0.09, "states": [{"charge": 2, "net_spin_μB": 1, "structure_in_HSE06": "One P lies on a 4-fold site of Si, with 3 C at 1.78 to 1.79 Å. One O lies 0.44 Å from a 4-fold site of C, with 3 Si at 1.84 Å. Those two atoms are 2.62 Å apart.", "relaxation_energy_eV": {"HSE06": 0.69, "DD-r²SCAN": 0.71, "HISS": 0.75, "r²SCAN": 0.65}, "phonon_energy_meV": {"HSE06": 47, "DD-r²SCAN": 49, "HISS": 50, "r²SCAN": 47}, "Huang_Rhys_factor": {"HSE06": 14.0, "DD-r²SCAN": 13.0, "HISS": 14.0, "r²SCAN": 13.0}}, {"charge": 1, "net_spin_μB": 0, "structure_in_HSE06": "One P lies on a 4-fold site of Si, with 3 C at 1.84 to 1.85 Å. One O lies 0.67 Å from a 4-fold site of C, with 3 Si at 1.78 to 1.82 Å. Those two atoms are 2.68 Å apart.", "relaxation_energy_eV": {"HSE06": 0.59, "DD-r²SCAN": 0.6, "HISS": 0.64, "r²SCAN": 0.56}, "phonon_energy_meV": {"HSE06": 50, "DD-r²SCAN": 51, "HISS": 53, "r²SCAN": 49}, "Huang_Rhys_factor": {"HSE06": 11.0, "DD-r²SCAN": 11.0, "HISS": 11.0, "r²SCAN": 10.0}}], "electron_capture": {"reaction": "O_C–P_Si(+2) + e⁻ → O_C–P_Si(+1)", "centre": "attractive", "energy_released_eV": {"HSE06": 2.2, "DD-r²SCAN": 2.37, "HISS": 2.43, "r²SCAN": 1.98}, "barrier_on_the_curves_eV": {"HSE06": "not found, as the level stops moving", "DD-r²SCAN": "not found, as the level stops moving", "HISS": "not found, as the level stops moving", "r²SCAN": "not found, as the level stops moving"}, "Marcus's_barrier_eV": {"HSE06": 0.95, "DD-r²SCAN": 1.13, "HISS": 1.09, "r²SCAN": 0.78}, "emitted_light_eV": {"HSE06": 1.61, "DD-r²SCAN": 1.77, "HISS": 1.79, "r²SCAN": 1.42}, "its_width_at_0_K_eV": {"HSE06": 0.39, "DD-r²SCAN": 0.4, "HISS": 0.41, "r²SCAN": 0.38}, "absorbed_light_that_frees_the_carrier_eV": {"HSE06": 2.89, "DD-r²SCAN": 3.08, "HISS": 3.18}, "no_cross_section": "The curves give none."}, "hole_capture": {"reaction": "O_C–P_Si(+1) + h⁺ → O_C–P_Si(+2)", "centre": "repulsive", "energy_released_eV": {"HSE06": 0.94, "DD-r²SCAN": 1.13, "HISS": 1.25, "r²SCAN": 0.63}, "barrier_on_the_curves_eV": {"HSE06": 0.02, "DD-r²SCAN": 0.07, "HISS": 0.08, "r²SCAN": 0.0}, "Marcus's_barrier_eV": {"HSE06": 0.04, "DD-r²SCAN": 0.09, "HISS": 0.11, "r²SCAN": 0.0}, "emitted_light_eV": {"HSE06": 0.25, "DD-r²SCAN": 0.42, "HISS": 0.5}, "absorbed_light_that_frees_the_carrier_eV": {"HSE06": 1.53, "DD-r²SCAN": 1.73, "HISS": 1.89, "r²SCAN": 1.19}, "direct_multiphonon_cross_section_at_300_K_cm²": {"HSE06": 1.8e-17, "DD-r²SCAN": 7.4e-18, "HISS": 4.9e-18, "r²SCAN": 2.7e-17}, "its_range_among_the_hybrids_in_decades": 0.6, "in_HSE06": {"coupling_eV_per_u½Å": 0.039, "coupling_taken_at": "O_C–P_Si(+2)", "Sommerfeld_factor_at_300_K": 0.0028, "coefficient_at_300_K_cm³_per_s": 1.7e-10, "cross_section_cm²": {"150 K": 3e-18, "450 K": 4.2e-17}, "its_activation_energy_near_300_K_eV": 0.06}}, "agreement_between_methods": {"the_level_lies": {"in the gap's lower half": "HSE06, DD-r²SCAN, HISS and r²SCAN"}, "the_electron's_capture_is": {"inverted": "HSE06, DD-r²SCAN, HISS and r²SCAN"}, "the_hole's_capture_is": {"inverted": "HSE06, DD-r²SCAN and HISS", "not inverted": "r²SCAN"}, "range_of_λ_among_the_hybrids_as_percent_of_its_mean": 8}, "atoms_in_HSE06": {"orbital_that_takes_the_carrier": "By Löwdin's projections at x = 0.5 and one k-point, which can make like atoms differ, it has 53% on P1 (mostly p) and 6% on O1 (mostly p), and 3% on the half of the atoms that is furthest from the defect.", "bonds_and_near_distances_that_change_most_Å_from_+2_to_+1": ["C2–P1 1.785 → 1.852", "C1–P1 1.785 → 1.850", "Si1–O1 1.836 → 1.780", "C3–P1 1.785 → 1.835", "Si5–C3 1.911 → 1.861", "C1–Si4 1.911 → 1.867"], "columns": "atom | place at x = 0, in Å from the defect's middle | move to x = 1, in Å | moments at x = 0 and 1, in μB | Bader charges likewise", "nearest_atoms": ["P1 | 1.07 -0.61 0.45 | -0.14 0.09 -0.03 | 0.44 0.00 | 1.97 1.44", "O1 | -1.07 0.61 -0.45 | -0.18 0.10 -0.10 | 0.08 0.00 | -1.70 -1.75", "C1 | 2.39 0.36 -0.25 | 0.03 -0.01 0.01 | 0.06 0.00 | -2.58 -2.60", "C2 | 0.87 -2.25 -0.25 | 0.02 -0.01 0.01 | 0.06 0.00 | -2.58 -2.59", "C3 | 0.88 -0.51 2.22 | 0.03 -0.02 0.04 | 0.06 0.00 | -2.60 -2.64", "Si1 | -0.78 0.45 -2.25 | -0.02 0.01 0.00 | 0.01 0.00 | 2.92 2.94", "Si2 | -0.77 2.26 0.32 | -0.01 -0.02 -0.01 | 0.01 0.00 | 2.92 2.92", "Si3 | -2.35 -0.46 0.32 | 0.01 0.01 -0.02 | 0.01 0.00 | 2.92 2.92", "Si4 | 3.97 -0.51 0.36 | -0.01 0.00 0.00 | 0.03 0.00 | 2.87 2.88", "Si5 | 2.43 -1.40 2.89 | 0.00 0.00 0.00 | 0.03 0.00 | 2.86 2.87"]}, "curves_in_HSE06": {"columns": "x | Q in u½Å | the cell's energy in eV above its own minimum, of O_C–P_Si(+2) | of O_C–P_Si(+1). Brackets mark a point that the curve leaves out, as one charge's electrons are changing their state there or before it, and a dash one that wasn't obtained.", "points": ["-2.68 | -3.86 | 2.691 | (3.779)", "-1.96 | -2.83 | 1.421 | (2.606)", "-1.13 | -1.63 | 0.534 | 1.630", "-0.49 | -0.71 | 0.120 | 0.970", "0.00 | 0.00 | 0.000 | 0.500", "0.25 | 0.36 | 0.035 | 0.299", "0.50 | 0.72 | 0.146 | 0.140", "0.75 | 1.08 | 0.334 | 0.037", "1.00 | 1.44 | 0.602 | 0.000", "1.49 | 2.15 | 1.341 | 0.157", "1.96 | 2.82 | (2.104) | 0.610", "2.44 | 3.51 | – | 1.400", "2.95 | 4.25 | – | 2.593"]}, "host_crystal": {"primitive_cell_Å": ["3.0779 0.0000 0.0000", "-1.5390 2.6655 0.0000", "0.0000 0.0000 10.0772"], "supercell_matrix": [[0, 4, 0], [2, -1, -1], [-5, -2, 0]], "nearest_image_Å": 12.3, "means_over_directions_in_r²SCAN": {"optical_permittivity": 6.64, "static_permittivity": 10.0, "mean_longitudinal_optical_phonon_meV": 121}, "masses_of_one_band_and_valley_in_HSE06": {"electron": {"density_of_states": 0.35, "harmonic_mean": 0.34}, "hole": {"density_of_states": 1.6, "harmonic_mean": 0.68}}}, "notes_on_the_results": {"notes_with_values_in_HSE06_unless_they_name_another_method": ["In HSE06, DD-r²SCAN, HISS and r²SCAN the level stops moving along the line before it reaches the conduction band. An excited state, which an extended curve may follow, or other motions could still take it there, so this doesn't show that electrons are captured slowly."]}, "run_times": ["HSE06 relaxation and search for lower electronic states in our DFT code, 3 runs (160 atoms): 25 to 31 s each on one H100.", "HSE06 in our DFT code: both charges' relaxations, the points of both curves, and the searches for lower electronic states (160 atoms): 195 s on one H100.", "HSE06 relaxation of the perfect supercell, and band edges in the primitive cell, in our DFT code (160 atoms): 17 s on one H200.", "HSE06 electron–phonon couplings with the band edges in our DFT code (160 atoms): 140 s on one H100.", "DD-r²SCAN in our DFT code: both charges' relaxations, the points of both curves, and the searches for lower electronic states (160 atoms): 273 s on one H100.", "DD-r²SCAN relaxation of the perfect supercell, and band edges in the primitive cell, in our DFT code (160 atoms): 22 s on one H200.", "HISS in our DFT code: both charges' relaxations, the points of both curves, and the searches for lower electronic states (160 atoms): 253 s on one H100.", "HISS relaxation of the perfect supercell, and band edges in the primitive cell, in our DFT code (160 atoms): 24 s on one H200.", "r²SCAN in our DFT code: both charges' relaxations, the points of both curves, and the searches for lower electronic states (160 atoms): 1,092 s on 32 vCPUs (AMD EPYC 9755).", "r²SCAN relaxation of the perfect supercell, and band edges in the primitive cell, in our DFT code (160 atoms): 27 s on 32 vCPUs (AMD EPYC)."]}